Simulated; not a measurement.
{"formula": "Ca6Sb2AsP", "space_group": "P2_1/c", "property": "orbital make-up of the electronic states", "method": {"name": "r²SCAN+rVV10, with Löwdin's projections of the states", "program": "our DFT code", "known_error": "In our tests on 61 crystals, our DFT code and VASP agreed within 0.05 eV on a centre and 1 point on a share nine times in ten, but another choice of orbitals often changes a share by 10 to 60% of itself, and typically moves a centre by 0.1 eV, or by 0.3 for an early metal's d and 0.7 for a metal's p."}, "notes": ["Our DFT code projects the states on free atoms' orbitals, made orthogonal by Löwdin's method, and our own script averages over energy, so counts and shares are approximate.", "A shell's centre is the mean energy of the middle 80% of its filled states, over all its element's atoms, and its marks are the means around their 10% and 90% points. Its count includes its share of the bonds, so a formally empty shell has one too.", "Energies are from the valence-band top, and states are counted down to −17 eV. A shell may have gaps between its marks, so its centre is a mean and needn't be a level. Weight in a distant band can pull a mark far out, and the centre too.", "The shares of the highest filled and the lowest empty state are means over any states that are degenerate with them. Those within 0.3 eV can differ, since a flatter band nearby can outweigh that state.", "The rest of the states lies in shells that aren't named, such as most elements' outer s, or in no orbital, as between the atoms. Most metals' empty p shells aren't projected on, so their neighbours' counts and shares take in part of that weight.", "The empty d shell of Ca is projected on for the shares, and not for the counts.", "The d shell of Ca is wide enough to take in part of the neighbours' states, so its weight in the filled states can be too high.", "These states are calculated without spin–orbit coupling, which would split Sb 5p.", "The remaining notes are on the crystal's structure and ground state.", "The gap in r²SCAN+rVV10 is typically 20 to 30% too narrow, by our tests."], "structure": {"cell": {"a": 7.446, "b": 7.862, "c": 12.933, "beta": 125.13}, "sites": [["Ca", "4e", 0.1357, 0.1926, 0.4413], ["Ca", "4e", 0.251, 0.6976, 0.4402], ["Ca", "4e", 0.3712, 0.0525, 0.2526], ["Sb", "4e", 0.2296, 0.0696, 0.7498], ["As", "2a", 0, 0, 0], ["P", "2d", 0.5, 0, 0.5]], "relaxed_in": "r²SCAN+rVV10", "starting_structure": "a calculated one from the Alexandria database"}, "values": {"filled_shells": {"Sb 5s": {"electrons_per_atom": 1.8, "centre_eV": -8.01, "lower_mark_eV": -8.1, "upper_mark_eV": -7.5}, "Sb 5p": {"electrons_per_atom": 4.9, "centre_eV": -1.07, "lower_mark_eV": -2.3, "upper_mark_eV": -0.4}, "As 4s": {"electrons_per_atom": 1.8, "centre_eV": -9.48, "lower_mark_eV": -9.6, "upper_mark_eV": -8.6}, "As 4p": {"electrons_per_atom": 5.0, "centre_eV": -1.27, "lower_mark_eV": -2.3, "upper_mark_eV": -0.4}, "P 3p": {"electrons_per_atom": 5.0, "centre_eV": -1.42, "lower_mark_eV": -2.4, "upper_mark_eV": -0.5}}, "shares_within_0.3_eV_of_the_valence_band_top_percent": {"Sb 5p": 41, "As 4p": 23, "Ca 3d": 22, "P 3p": 10, "the rest": 3}, "shares_within_0.3_eV_of_the_conduction_band_bottom_percent": {"Ca 3d": 72, "Sb 5p": 1, "the rest": 26}, "shares_of_the_highest_filled_state_percent": {"Sb 5p": 44, "Ca 3d": 22, "As 4p": 20, "P 3p": 13, "the rest": 2}, "shares_of_the_lowest_empty_state_percent": {"Ca 3d": 66, "the rest": 33}}, "ground_state": {"method": "r²SCAN+rVV10", "program": "our DFT code", "energy_above_hull_meV_per_atom": 13, "magnetic_order": "none"}, "run_times": {"this_property": ["Our DFT code, r²SCAN+rVV10 single point with density of states, 2 runs (20 atoms, 48 k-points, 336-point k-mesh for the density of states): 71 to 90 s each on 16 vCPUs (AMD EPYC).", "Of these, the runs added for the analysis of the shells (methods run: r²SCAN+rVV10) used 19 vCPU-minutes.", "Of these, the runs added for the analysis of the band edges (methods run: r²SCAN+rVV10) used 24 vCPU-minutes.", "A calculation may also rest on runs that weren't added for it."]}}